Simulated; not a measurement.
{"material": "amorphous Hf₂La₂O₇ on Si₃Ge", "family": "amorphous insulators on silicon, germanium and other cubic channels", "design": {"channel": "Si3Ge", "host": "Hf", "guest": "La", "share": 0.5, "nitrogen": 0}, "what": "one periodic stack of amorphous Hf₂La₂O₇ and Si₃Ge(001), with two interfaces", "formula": "Hf20La20Ge24O86Si64", "method": "A stack is periodic, with two abrupt interfaces on Si₃Ge(001), and has no native oxide, interlayer, hydrogen or fixed charge. The insulator has just enough extra anions to take the electrons of the faces' cut bonds. The channel is an unstrained, ordered cell of eight atoms, and not a random alloy. The insulator was melted and quenched between the faces by the learned potential PET-MAD, with every mass set to 25 u, under restraints that keep the channel whole, its back bonds free of anions, the anions apart and the film unpolarised. Then r²SCAN relaxed it for up to about eight steps at one k-point, with the channel's inner planes held, and lined up the two sides by the potentials at their atoms. The insulator's edges are medians over 6 cells of the glass alone, which PET-MAD quenched and r²SCAN relaxed. They are from PBE0 with 1/ε∞ of exact exchange, in one snapshot of PET-MAD's zero-point and 300 K vibrations. The channel's edges are HSE06's at r²SCAN's lattice, with the valence edge raised as spin–orbit coupling raises r²SCAN's. The code is our DFT code, but for the channel's lattice and spin–orbit shift and the glass's ε∞, which are VASP's.", "check_against_measurements": {"summary": "This method failed its check, against internal photoemission from one group on 12 channels and photoemission from seven groups on silicon. Between channels, a change in the insulator's conduction edge over the channel's valence edge was 0.68 eV off (root mean square), where 0.5 was allowed and predicting no change gives 0.70. A change of insulator was 0.69 eV off for electrons, against 0.64, and 0.87 for holes, against 0.92. Without silica, both were about twice as far off as predicting no change. Against internal photoemission, the conduction edges of insulators other than silica lay 0.5 eV too low on silicon, on average, and 0.5 eV too high on germanium. Barriers for holes were 0.7 eV too high on average, and Al₂O₃'s and HfO₂'s on silicon 0.9 to 2.3 eV too high. Nine of the alloy channels weren't compared, SiGe among them. The channel's gap, which the barrier for electrons subtracts, is unchecked, as are the density, the permittivity and the bonds.", "properties": {}}, "caveats": ["The potential feels no long-range field, and it sets where the ions near the interface end up, and so the interface's dipole. Melting eight pairs again in r²SCAN moved their mean barriers by up to 0.7 eV, and the standard errors leave that out.", "A stack has a gap if r²SCAN gives it over 0.3 eV at its one k-point. The others are averaged in, and the mean is unsound if they are the majority.", "By our own rule, a cell is partly crystallised if its cations' strongest Bragg peak is over half a perfect crystal's. Glassy ones have 0.15 to 0.4 of it, and some lie between.", "The hybrid's gaps of these glasses can miss those of real films by about 2 eV either way. Silica's is 9.9 eV against a measured 8.9 (Afanas'ev and Stesmans, 2000)."], "against_photoemission": "This very pair wasn't compared. In the check's Al₂Hf₂O₇ on Si, the insulator's conduction edge over the channel's valence edge is 0.76 eV below one group's measured value, and the barrier for holes is 1.77 eV above one group's measured value. In the check's AlLaO₃ on Si, the insulator's conduction edge over the channel's valence edge is within 0.1 eV of one group's measured value, and the barrier for holes is 0.36 eV above what follows from that group's gap of the insulator. In the check's HfO₂ on Si, the insulator's conduction edge over the channel's valence edge is 0.65 eV below the median of 3 series of measurements (whose values span 0.1 eV), and the barrier for holes is 1.12 eV above the median of 6 series of measurements (whose values span 0.6 eV). In the check's Hf₀.₇Si₀.₃O₂ on Si, the insulator's conduction edge over the channel's valence edge is 0.37 eV below the median of 2 series of measurements (whose values span 0.5 eV), and the barrier for holes is 1.20 eV above the median of 2 series of measurements (whose values span 0.6 eV). In the check's Hf₀.₉Si₀.₁O₂ on Si, the insulator's conduction edge over the channel's valence edge is 0.25 eV below one group's measured value, and the barrier for holes is 0.63 eV above one group's measured value. In the check's LaLuO₃ on Si, the insulator's conduction edge over the channel's valence edge is 0.12 eV below one group's measured value, and the barrier for holes is 0.21 eV above what follows from that group's gap of the insulator. In the check's LaScO₃ on Si, the insulator's conduction edge over the channel's valence edge is 0.18 eV below one group's measured value, and the barrier for holes is within 0.1 eV of what follows from that group's gap of the insulator. This design may miss by another amount.", "this_stack": {"electron_barrier_ev": 1.753, "hole_barrier_ev": 3.097, "r2scan_gap_at_one_k_point_ev": 1.143}, "mean_of_all_stacks": {"electron_barrier_ev": 1.914, "hole_barrier_ev": 2.938, "percent_with_a_gap": 90.0}, "partly_crystallised": false, "strongest_bragg_peak_of_the_cations": 0.306, "mean_atom_of_the_channel_faces": {"bonds_to_insulator_anions": 2.062, "bonds_to_insulator_cations": 0.0, "bonds_along_the_face": 0.0, "share_with_under_four_bonds": 0.0}, "largest_force_left_ev_angstrom": 0.085, "quench_ps": 13.8, "structure_from_learned_potential": {"lattice_angstrom": [[10.99, 0.0, 0.0], [0.0, 10.99, 0.0], [0.0, 0.0, 31.709]], "sites_fractional": [["Si", 0.9909, 0.9666, 0.4398], ["Si", 0.2907, 0.2655, 0.4349], ["Si", 0.0289, 0.5218, 0.4331], ["Si", 0.2354, 0.7269, 0.4351], ["Si", 0.5196, 0.0234, 0.4301], ["Si", 0.7289, 0.2276, 0.4393], ["Si", 0.4949, 0.4884, 0.4353], ["Si", 0.7724, 0.7617, 0.4412], ["Ge", 0.134, 0.3701, 0.394], ["Si", 0.3863, 0.1324, 0.3865], ["Ge", 0.1264, 0.8696, 0.3914], ["Si", 0.3814, 0.6264, 0.3926], ["Ge", 0.6324, 0.3726, 0.3921], ["Si", 0.882, 0.1213, 0.3984], ["Ge", 0.6327, 0.8706, 0.3946], ["Si", 0.8822, 0.6301, 0.3929], ["Si", 0.0005, 0.2474, 0.3506], ["Ge", 0.2522, 0.0022, 0.3473], ["Si", 0.9997, 0.7503, 0.3464], ["Ge", 0.2543, 0.5008, 0.3474], ["Si", 0.5062, 0.2563, 0.3448], ["Ge", 0.7559, 0.002, 0.3491], ["Si", 0.5031, 0.7516, 0.3487], ["Ge", 0.7559, 0.5043, 0.3483], ["Si", 0.1236, 0.1264, 0.3033], ["Si", 0.3764, 0.3736, 0.3033], ["Si", 0.1236, 0.6264, 0.3033], ["Si", 0.3764, 0.8736, 0.3033], ["Si", 0.6236, 0.1264, 0.3033], ["Si", 0.8764, 0.3736, 0.3033], ["Si", 0.6236, 0.6264, 0.3033], ["Si", 0.8764, 0.8736, 0.3033], ["Si", 0.9986, 0.0014, 0.2609], ["Si", 0.2514, 0.2486, 0.2609], ["Si", 0.9986, 0.5014, 0.2609], ["Si", 0.2514, 0.7486, 0.2609], ["Si", 0.4986, 0.0014, 0.2609], ["Si", 0.7514, 0.2486, 0.2609], ["Si", 0.4986, 0.5014, 0.2609], ["Si", 0.7514, 0.7486, 0.2609], ["Ge", 0.1236, 0.3736, 0.2176], ["Si", 0.3764, 0.1264, 0.2176], ["Ge", 0.1236, 0.8736, 0.2176], ["Si", 0.3764, 0.6264, 0.2176], ["Ge", 0.6236, 0.3736, 0.2176], ["Si", 0.8764, 0.1264, 0.2176], ["Ge", 0.6236, 0.8736, 0.2176], ["Si", 0.8764, 0.6264, 0.2176], ["Si", 0.9986, 0.2486, 0.1733], ["Ge", 0.2514, 0.0014, 0.1733], ["Si", 0.9986, 0.7486, 0.1733], ["Ge", 0.2514, 0.5014, 0.1733], ["Si", 0.4986, 0.2486, 0.1733], ["Ge", 0.7514, 0.0014, 0.1733], ["Si", 0.4986, 0.7486, 0.1733], ["Ge", 0.7514, 0.5014, 0.1733], ["Si", 0.1236, 0.1264, 0.13], ["Si", 0.3764, 0.3736, 0.13], ["Si", 0.1236, 0.6264, 0.13], ["Si", 0.3764, 0.8736, 0.13], ["Si", 0.6236, 0.1264, 0.13], ["Si", 0.8764, 0.3736, 0.13], ["Si", 0.6236, 0.6264, 0.13], ["Si", 0.8764, 0.8736, 0.13], ["Si", 0.0005, 0.006, 0.0862], ["Si", 0.2565, 0.2432, 0.0889], ["Si", 0.0092, 0.4926, 0.0883], ["Si", 0.25, 0.7464, 0.0867], ["Si", 0.5052, 0.9957, 0.0874], ["Si", 0.7496, 0.2497, 0.0851], ["Si", 0.5024, 0.5014, 0.0847], ["Si", 0.7505, 0.7443, 0.089], ["Ge", 0.1085, 0.3383, 0.0461], ["Si", 0.3911, 0.1292, 0.0452], ["Ge", 0.1255, 0.8764, 0.0435], ["Si", 0.3672, 0.618, 0.0419], ["Ge", 0.6294, 0.3756, 0.0371], ["Si", 0.8815, 0.1336, 0.0411], ["Ge", 0.6162, 0.8538, 0.0441], ["Si", 0.8851, 0.6261, 0.0492], ["Si", 0.9372, 0.2528, 0.981], ["Ge", 0.2793, 0.9878, 0.0022], ["Si", 0.9842, 0.7612, 0.0042], ["Ge", 0.2524, 0.4564, 0.0037], ["Si", 0.4861, 0.261, 0.9955], ["Ge", 0.7685, 0.9669, 0.0052], ["Si", 0.473, 0.7498, 0.9968], ["Ge", 0.7995, 0.4914, 0.997], ["O", 0.5501, 0.1933, 0.9564], ["O", 0.9672, 0.4645, 0.4742], ["O", 0.6391, 0.6043, 0.8823], ["O", 0.4209, 0.1246, 0.7885], ["La", 0.9067, 0.3733, 0.5308], ["Hf", 0.0966, 0.4145, 0.6165], ["O", 0.8285, 0.5827, 0.6768], ["O", 0.128, 0.5377, 0.8012], ["La", 0.2682, 0.611, 0.5337], ["O", 0.5626, 0.1717, 0.7042], ["O", 0.4723, 0.2746, 0.6212], ["La", 0.0176, 0.558, 0.7233], ["O", 0.9416, 0.7616, 0.6088], ["La", 0.5313, 0.8705, 0.8223], ["O", 0.1659, 0.7826, 0.5601], ["O", 0.1338, 0.0564, 0.7813], ["La", 0.2815, 0.9918, 0.507], ["Hf", 0.6552, 0.5984, 0.5357], ["Hf", 0.8676, 0.597, 0.616], ["La", 0.766, 0.9047, 0.6106], ["O", 0.8128, 0.2413, 0.9535], ["O", 0.5338, 0.676, 0.9582], ["O", 0.699, 0.9802, 0.9542], ["O", 0.1295, 0.8919, 0.8999], ["O", 0.4674, 0.904, 0.7472], ["O", 0.3205, 0.6142, 0.6115], ["O", 0.8368, 0.2197, 0.7009], ["O", 0.0541, 0.1933, 0.9583], ["La", 0.7813, 0.458, 0.8689], ["Hf", 0.2994, 0.2223, 0.6509], ["O", 0.4276, 0.6432, 0.7359], ["O", 0.8383, 0.5631, 0.5491], ["O", 0.9095, 0.4007, 0.6107], ["O", 0.3324, 0.0642, 0.6236], ["O", 0.0652, 0.9795, 0.4839], ["O", 0.2754, 0.1928, 0.4787], ["O", 0.6981, 0.6863, 0.5964], ["Hf", 0.8335, 0.7344, 0.8017], ["O", 0.2276, 0.3001, 0.8137], ["O", 0.6345, 0.0532, 0.8668], ["O", 0.2867, 0.4103, 0.6406], ["O", 0.6136, 0.1309, 0.449], ["O", 0.1637, 0.8913, 0.7039], ["O", 0.3831, 0.864, 0.9794], ["Hf", 0.5118, 0.7367, 0.6225], ["O", 0.188, 0.4825, 0.9526], ["La", 0.725, 0.7721, 0.9179], ["Hf", 0.0151, 0.5365, 0.9311], ["Hf", 0.458, 0.6345, 0.8911], ["O", 0.8068, 0.5532, 0.7982], ["O", 0.2135, 0.7953, 0.7798], ["O", 0.6605, 0.2856, 0.8771], ["O", 0.4925, 0.6405, 0.5626], ["O", 0.4612, 0.1171, 0.5427], ["La", 0.7001, 0.2969, 0.6546], ["O", 0.0093, 0.3536, 0.753], ["O", 0.4427, 0.9684, 0.4682], ["O", 0.3953, 0.1921, 0.8671], ["La", 0.9626, 0.7988, 0.5277], ["La", 0.3619, 0.5033, 0.7973], ["O", 0.8838, 0.8623, 0.4528], ["O", 0.8954, 0.2913, 0.8263], ["O", 0.7472, 0.2867, 0.486], ["O", 0.6816, 0.1195, 0.7876], ["Hf", 0.6954, 0.1386, 0.9206], ["O", 0.9508, 0.736, 0.7492], ["O", 0.1175, 0.2432, 0.6438], ["Hf", 0.5505, 0.1964, 0.8351], ["La", 0.7699, 0.3176, 0.763], ["Hf", 0.3246, 0.8907, 0.91], ["La", 0.5118, 0.2923, 0.5097], ["O", 0.2045, 0.6395, 0.7027], ["O", 0.1391, 0.1473, 0.8714], ["O", 0.3763, 0.7756, 0.6653], ["O", 0.3703, 0.4123, 0.7249], ["O", 0.7007, 0.8002, 0.7662], ["O", 0.6338, 0.8051, 0.6697], ["O", 0.5525, 0.5208, 0.4819], ["La", 0.8507, 0.0431, 0.8268], ["O", 0.7317, 0.7116, 0.4877], ["O", 0.29, 0.7153, 0.9043], ["O", 0.2501, 0.0352, 0.9489], ["O", 0.8191, 0.554, 0.9442], ["O", 0.3729, 0.35, 0.9796], ["O", 0.3264, 0.9509, 0.8503], ["Hf", 0.0595, 0.8912, 0.7576], ["O", 0.3664, 0.4157, 0.5458], ["O", 0.6622, 0.4152, 0.7135], ["O", 0.1342, 0.6204, 0.4513], ["O", 0.6711, 0.0984, 0.6239], ["Hf", 0.4489, 0.4576, 0.5973], ["O", 0.9157, 0.0065, 0.7455], ["La", 0.2667, 0.3227, 0.9049], ["O", 0.5013, 0.8308, 0.8955], ["Hf", 0.0634, 0.3734, 0.8174], ["O", 0.2904, 0.1849, 0.7104], ["O", 0.3789, 0.4768, 0.8743], ["O", 0.8789, 0.8516, 0.9835], ["Hf", 0.0626, 0.0536, 0.9151], ["O", 0.0473, 0.6815, 0.968], ["O", 0.5214, 0.5576, 0.6522], ["Hf", 0.2629, 0.109, 0.8228], ["La", 0.6536, 0.6287, 0.7152], ["O", 0.1065, 0.4492, 0.5573], ["O", 0.5363, 0.8987, 0.5939], ["O", 0.0618, 0.4152, 0.8829], ["Hf", 0.3523, 0.5527, 0.6838], ["O", 0.8865, 0.0588, 0.8986], ["O", 0.9563, 0.6368, 0.8817], ["O", 0.7477, 0.8299, 0.8483], ["O", 0.6159, 0.4295, 0.5645], ["Hf", 0.4997, 0.0774, 0.6002], ["La", 0.1642, 0.7669, 0.6338], ["Hf", 0.4449, 0.247, 0.7412], ["O", 0.9778, 0.8552, 0.818], ["Hf", 0.3269, 0.8056, 0.7285], ["O", 0.9467, 0.4052, 0.9828], ["La", 0.1347, 0.7294, 0.8486], ["La", 0.0397, 0.1692, 0.7165], ["O", 0.5338, 0.3392, 0.7919], ["La", 0.6568, 0.9836, 0.7228], ["O", 0.2818, 0.7758, 0.4805], ["O", 0.0531, 0.5706, 0.643], ["O", 0.4389, 0.6786, 0.8298], ["O", 0.3917, 0.3778, 0.4482], ["O", 0.8512, 0.9386, 0.5507]]}, "structure_after_r2scan": {"lattice_angstrom": [[10.99, 0.0, 0.0], [0.0, 10.99, 0.0], [0.0, 0.0, 31.709]], "sites_fractional": [["Si", 0.9837, 0.9677, 0.4375], ["Si", 0.2854, 0.264, 0.4322], ["Si", 0.0228, 0.5219, 0.4316], ["Si", 0.2293, 0.7271, 0.4335], ["Si", 0.5118, 0.023, 0.4289], ["Si", 0.7186, 0.2275, 0.4383], ["Si", 0.4873, 0.4882, 0.433], ["Si", 0.7651, 0.7628, 0.439], ["Ge", 0.1277, 0.3696, 0.3934], ["Si", 0.3818, 0.1316, 0.385], ["Ge", 0.1215, 0.8703, 0.3904], ["Si", 0.3769, 0.6285, 0.3916], ["Ge", 0.628, 0.3738, 0.3913], ["Si", 0.8761, 0.1239, 0.3984], ["Ge", 0.6262, 0.8714, 0.3938], ["Si", 0.8774, 0.6306, 0.3922], ["Si", 0.9976, 0.2463, 0.3497], ["Ge", 0.2499, 0.0006, 0.3463], ["Si", 0.9971, 0.7487, 0.3457], ["Ge", 0.2521, 0.4992, 0.3471], ["Si", 0.5045, 0.255, 0.3441], ["Ge", 0.7538, 0.0013, 0.3488], ["Si", 0.5011, 0.7508, 0.3477], ["Ge", 0.7545, 0.5034, 0.3474], ["Si", 0.1236, 0.1264, 0.3033], ["Si", 0.3764, 0.3736, 0.3033], ["Si", 0.1236, 0.6264, 0.3033], ["Si", 0.3764, 0.8736, 0.3033], ["Si", 0.6236, 0.1264, 0.3033], ["Si", 0.8764, 0.3736, 0.3033], ["Si", 0.6236, 0.6264, 0.3033], ["Si", 0.8764, 0.8736, 0.3033], ["Si", 0.9986, 0.0014, 0.2609], ["Si", 0.2514, 0.2486, 0.2609], ["Si", 0.9986, 0.5014, 0.2609], ["Si", 0.2514, 0.7486, 0.2609], ["Si", 0.4986, 0.0014, 0.2609], ["Si", 0.7514, 0.2486, 0.2609], ["Si", 0.4986, 0.5014, 0.2609], ["Si", 0.7514, 0.7486, 0.2609], ["Ge", 0.1236, 0.3736, 0.2176], ["Si", 0.3764, 0.1264, 0.2176], ["Ge", 0.1236, 0.8736, 0.2176], ["Si", 0.3764, 0.6264, 0.2176], ["Ge", 0.6236, 0.3736, 0.2176], ["Si", 0.8764, 0.1264, 0.2176], ["Ge", 0.6236, 0.8736, 0.2176], ["Si", 0.8764, 0.6264, 0.2176], ["Si", 0.9986, 0.2486, 0.1733], ["Ge", 0.2514, 0.0014, 0.1733], ["Si", 0.9986, 0.7486, 0.1733], ["Ge", 0.2514, 0.5014, 0.1733], ["Si", 0.4986, 0.2486, 0.1733], ["Ge", 0.7514, 0.0014, 0.1733], ["Si", 0.4986, 0.7486, 0.1733], ["Ge", 0.7514, 0.5014, 0.1733], ["Si", 0.1236, 0.1264, 0.13], ["Si", 0.3764, 0.3736, 0.13], ["Si", 0.1236, 0.6264, 0.13], ["Si", 0.3764, 0.8736, 0.13], ["Si", 0.6236, 0.1264, 0.13], ["Si", 0.8764, 0.3736, 0.13], ["Si", 0.6236, 0.6264, 0.13], ["Si", 0.8764, 0.8736, 0.13], ["Si", 0.9973, 0.0085, 0.0858], ["Si", 0.2526, 0.2473, 0.0889], ["Si", 0.0064, 0.4951, 0.0882], ["Si", 0.2466, 0.7492, 0.0867], ["Si", 0.5018, 0.9979, 0.0869], ["Si", 0.7458, 0.2526, 0.0851], ["Si", 0.4988, 0.504, 0.0847], ["Si", 0.7464, 0.7476, 0.0886], ["Ge", 0.1007, 0.3378, 0.0458], ["Si", 0.3841, 0.1313, 0.045], ["Ge", 0.1191, 0.8773, 0.0429], ["Si", 0.3607, 0.6197, 0.0417], ["Ge", 0.6212, 0.3777, 0.0369], ["Si", 0.8741, 0.1357, 0.0407], ["Ge", 0.6087, 0.8544, 0.0428], ["Si", 0.8822, 0.6305, 0.049], ["Si", 0.9211, 0.257, 0.981], ["Ge", 0.2697, 0.9914, 0.0024], ["Si", 0.9747, 0.7674, 0.0025], ["Ge", 0.2412, 0.4597, 0.0048], ["Si", 0.4735, 0.2662, 0.9954], ["Ge", 0.7574, 0.9718, 0.0046], ["Si", 0.4608, 0.7536, 0.996], ["Ge", 0.7867, 0.4981, 0.9987], ["O", 0.5332, 0.2008, 0.955], ["O", 0.9588, 0.4667, 0.4726], ["O", 0.6217, 0.6114, 0.8814], ["O", 0.3984, 0.1255, 0.7897], ["La", 0.8855, 0.3805, 0.5293], ["Hf", 0.0692, 0.4179, 0.6159], ["O", 0.7995, 0.5915, 0.6739], ["O", 0.1063, 0.5466, 0.8016], ["La", 0.2433, 0.6151, 0.5323], ["O", 0.5294, 0.1904, 0.7058], ["O", 0.4471, 0.2802, 0.6202], ["La", 0.9878, 0.5666, 0.7215], ["O", 0.917, 0.7694, 0.6062], ["La", 0.506, 0.8853, 0.821], ["O", 0.145, 0.7949, 0.5579], ["O", 0.1085, 0.0626, 0.7812], ["La", 0.273, 0.989, 0.5059], ["Hf", 0.6329, 0.6031, 0.5336], ["Hf", 0.8425, 0.6039, 0.6139], ["La", 0.7386, 0.9093, 0.6091], ["O", 0.7957, 0.2462, 0.9535], ["O", 0.518, 0.6837, 0.9557], ["O", 0.6862, 0.9871, 0.9536], ["O", 0.1083, 0.9006, 0.8984], ["O", 0.4414, 0.9137, 0.7433], ["O", 0.2909, 0.6161, 0.6077], ["O", 0.8067, 0.2334, 0.7015], ["O", 0.0377, 0.2027, 0.9564], ["La", 0.7638, 0.4679, 0.8691], ["Hf", 0.2723, 0.2283, 0.6514], ["O", 0.4025, 0.6515, 0.7336], ["O", 0.8142, 0.5695, 0.5476], ["O", 0.8826, 0.4054, 0.6091], ["O", 0.3071, 0.0701, 0.6246], ["O", 0.0561, 0.9816, 0.4821], ["O", 0.2732, 0.1927, 0.4765], ["O", 0.6734, 0.6942, 0.594], ["Hf", 0.8056, 0.7453, 0.7991], ["O", 0.2058, 0.3051, 0.8096], ["O", 0.6099, 0.0617, 0.8664], ["O", 0.2602, 0.4153, 0.6399], ["O", 0.6046, 0.1306, 0.4479], ["O", 0.1384, 0.8966, 0.7016], ["O", 0.3698, 0.8667, 0.9784], ["Hf", 0.4872, 0.743, 0.6201], ["O", 0.1693, 0.487, 0.9545], ["La", 0.7065, 0.7805, 0.9169], ["Hf", 0.997, 0.5411, 0.9324], ["Hf", 0.4399, 0.643, 0.8891], ["O", 0.7787, 0.5652, 0.795], ["O", 0.1907, 0.8019, 0.778], ["O", 0.6427, 0.2936, 0.8759], ["O", 0.4688, 0.645, 0.5604], ["O", 0.4435, 0.1203, 0.5433], ["La", 0.6715, 0.3101, 0.6548], ["O", 0.9865, 0.3672, 0.7521], ["O", 0.4346, 0.9669, 0.4667], ["O", 0.3706, 0.2005, 0.8671], ["La", 0.9429, 0.8153, 0.5276], ["La", 0.3371, 0.5162, 0.7963], ["O", 0.8756, 0.8645, 0.4504], ["O", 0.8743, 0.3023, 0.8248], ["O", 0.7343, 0.2868, 0.4851], ["O", 0.6577, 0.1276, 0.7868], ["Hf", 0.6782, 0.146, 0.9201], ["O", 0.9243, 0.7456, 0.7471], ["O", 0.0915, 0.2464, 0.6433], ["Hf", 0.5262, 0.2061, 0.8359], ["La", 0.7391, 0.3313, 0.7632], ["Hf", 0.3031, 0.8952, 0.9095], ["La", 0.4919, 0.2938, 0.5091], ["O", 0.1773, 0.6429, 0.7005], ["O", 0.1171, 0.1555, 0.8713], ["O", 0.349, 0.7777, 0.6627], ["O", 0.3415, 0.4202, 0.7245], ["O", 0.676, 0.8148, 0.7637], ["O", 0.6066, 0.812, 0.6666], ["O", 0.5411, 0.5216, 0.48], ["La", 0.827, 0.0528, 0.8257], ["O", 0.7189, 0.7155, 0.4852], ["O", 0.2688, 0.7208, 0.9013], ["O", 0.2302, 0.0367, 0.9495], ["O", 0.8013, 0.5586, 0.9455], ["O", 0.3604, 0.3554, 0.9792], ["O", 0.303, 0.9571, 0.8496], ["Hf", 0.0368, 0.8988, 0.7561], ["O", 0.3451, 0.4195, 0.5431], ["O", 0.6372, 0.4305, 0.7128], ["O", 0.1299, 0.6188, 0.4495], ["O", 0.6397, 0.0958, 0.6312], ["Hf", 0.4233, 0.4627, 0.5954], ["O", 0.8953, 0.0144, 0.7419], ["La", 0.2455, 0.3316, 0.9059], ["O", 0.4792, 0.8384, 0.8939], ["Hf", 0.0439, 0.3818, 0.8166], ["O", 0.2573, 0.1922, 0.7109], ["O", 0.3572, 0.486, 0.8731], ["O", 0.8698, 0.8595, 0.9824], ["Hf", 0.0413, 0.0608, 0.915], ["O", 0.0341, 0.6932, 0.964], ["O", 0.4942, 0.5632, 0.6497], ["Hf", 0.238, 0.1148, 0.8231], ["La", 0.6264, 0.6423, 0.7139], ["O", 0.0848, 0.4516, 0.5571], ["O", 0.5073, 0.905, 0.5919], ["O", 0.0457, 0.4244, 0.8824], ["Hf", 0.3261, 0.5577, 0.6823], ["O", 0.8664, 0.0671, 0.8968], ["O", 0.9305, 0.6394, 0.8818], ["O", 0.7236, 0.8396, 0.8466], ["O", 0.5926, 0.4348, 0.5635], ["Hf", 0.4735, 0.0831, 0.6018], ["La", 0.139, 0.7717, 0.6319], ["Hf", 0.4086, 0.2542, 0.7434], ["O", 0.952, 0.8633, 0.8159], ["Hf", 0.3018, 0.8133, 0.7262], ["O", 0.9303, 0.4097, 0.9831], ["La", 0.1064, 0.7366, 0.8485], ["La", 0.013, 0.1801, 0.7169], ["O", 0.5039, 0.3469, 0.7919], ["La", 0.6285, 0.0018, 0.7194], ["O", 0.2736, 0.776, 0.4792], ["O", 0.0252, 0.5766, 0.6405], ["O", 0.4266, 0.6861, 0.8275], ["O", 0.3847, 0.3776, 0.4449], ["O", 0.8309, 0.9546, 0.5508]]}, "definitions": "The barrier for holes is the channel's valence edge less the insulator's, and that for electrons is the insulator's conduction edge less the channel's. By our own rule, the glass's valence edge passes over one filled level for every 20 anions, which in oxides usually puts it 0.2 to 0.7 eV under the highest, and with nitrogen can put it further. Its conduction edge passes over up to as many empty levels that are spread over fewer than ten atoms.", "run_times": ["r²SCAN and HSE06 on the channel's crystal in our DFT code (8 atoms): 120 s on 16 vCPUs (Intel Xeon).", "melt, quench and vibrations of the glass with PET-MAD, 6 runs (99 atoms): 818 to 2,254 s each on 4 vCPUs (AMD EPYC, Intel Xeon).", "r²SCAN relaxation of the glass in our DFT code, 6 runs (99 atoms): 129 to 934 s each on 16 vCPUs (AMD EPYC, Intel Xeon).", "levels of the glass in our DFT code, once with HSE06 and twice with dielectric-dependent PBE0, 6 runs (99 atoms): 466 to 1,230 s each on 16 vCPUs (AMD EPYC, Intel Xeon).", "melt and quench of the insulator on the channel with PET-MAD, 10 runs (214 atoms): 707 to 1,330 s each on 16 vCPUs (AMD EPYC, Intel Xeon).", "r²SCAN relaxation of the stack in our DFT code, 10 runs (214 atoms): 300 to 635 s each on 16 vCPUs (AMD EPYC, Intel Xeon)."]}